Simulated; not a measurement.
{"formula": "Pt5CdP", "space_group": "P4/mmm", "property": "relaxed structure and formation energy", "method": {"name": "r²SCAN", "program": "our DFT code", "known_error": "On alloys and other crystals with few anions or none in our tests, it missed measured formation enthalpies by 0.05 eV per atom and volumes by 1.5% on average. Its competing phases and elements may have used one too. Put on one zero, their energies agreed within 0.13 meV per atom in nine of ten, but about one magnetic run in fifty ended in another state."}, "notes": ["A learned potential took the relaxation's first steps, and DFT finished it. No distortion of lower symmetry was looked for, except any that an order of spins or orbitals brings, so the crystal may be unstable against one.", "The values with spin–orbit coupling rest on a further run, with no atom moved. All the others leave it out. In our tests on six compounds, our DFT code and VASP differed by 0.01 eV per atom on average in the coupling's effect on the formation energy.", "The hull is built from a list of measured and predicted phases of these elements, in the same method. Most of those were relaxed by a learned potential and then loosely by DFT, which in a few left the potential's cell as it was.", "In our tests the cohesive energies of 22 transition metals missed by 0.4 eV per atom on average, and a compound carries its elements' errors in proportion.", "The states at the Fermi level are averaged over about 0.1 eV.", "A label such as Pt1 counts that element's sites, in the structure's order.", "Our list of phases has no other structure of this formula, so none was compared."], "structure": {"cell": {"a": 3.935, "c": 7.1}, "sites": [["Pt", "1a", 0, 0, 0], ["Pt", "4i", 0, 0.5, 0.2989], ["Cd", "1c", 0.5, 0.5, 0], ["P", "1b", 0, 0, 0.5]], "relaxed_in": "r²SCAN", "before_relaxation": {"source": "a calculated one from the Materials Project", "space_group": "P4/mmm", "cell": {"a": 3.942, "c": 7.105}, "sites": [["Pt", "1a", 0, 0, 0], ["Pt", "4i", 0, 0.5, 0.2989], ["Cd", "1c", 0.5, 0.5, 0], ["P", "1b", 0, 0, 0.5]]}}, "values": {"formation_energy_eV_per_atom": -0.411, "energy_above_hull_meV_per_atom": 0, "cohesive_energy_eV_per_atom": 5.11, "band_gap_eV": 0.0, "states_at_fermi_level_per_eV_per_atom": 0.39, "unenhanced_sommerfeld_coefficient_mJ_per_K2_per_mol_of_atoms": 0.93, "density_g_per_cm3": 16.9, "volume_Å3_per_atom": 15.7, "magnetic_order": "none", "formation_energy_with_spin_orbit_eV_per_atom": -0.371, "band_gap_with_spin_orbit_eV": 0.0, "states_at_fermi_level_with_spin_orbit_per_eV_per_atom": 0.42, "dimensions_of_bonding": 3, "is_polar": false, "nearest_neighbours_Å": {"Pt–P": 2.43, "Pt–Cd": 2.78}, "neighbours": {"Pt1": "4 Cd at 2.78 Å and 8 Pt at 2.89 Å [cuboctahedron]", "Pt2": "2 P at 2.43 Å (108° apart), 7 Pt (4 at 2.78, 1 at 2.86 and 2 at 2.89 Å) and 2 Cd at 2.89 Å", "Cd": "12 Pt (4 at 2.78 and 8 at 2.89 Å) [cuboctahedron]", "P": "8 Pt at 2.43 Å [PPt₈ cube]"}, "shortest_distances_of_other_pairs_Å": {"Cd–Cd": 3.93}, "lowest_mixture_of_other_formulas": [{"formula": "Pt5P2", "space_group": "C2/c", "share_of_atoms": 0.5, "formation_energy_eV_per_atom": -0.445, "structure_is_from": "the Materials Project"}, {"formula": "Pt3Cd", "space_group": "Cmmm", "share_of_atoms": 0.429, "formation_energy_eV_per_atom": -0.243, "structure_is_from": "the Materials Project"}, {"formula": "PtCd", "space_group": "P4/mmm", "share_of_atoms": 0.071, "formation_energy_eV_per_atom": -0.403, "structure_is_from": "the Materials Project"}], "energy_above_that_mixture_meV_per_atom": -56}, "notes_on_the_results": {"notes": ["The formation energy is relative to fcc Pt, hcp Cd and black P (measured enthalpies start from red P or else from white P, which lies higher).", "The relaxed crystal is itself among the listed phases, one from the Materials Project, and the Materials Project or the COD lists a sample in its space group.", "No lower state came from starting with parallel spins."]}, "run_times": {"relaxation_and_ground_state": ["Our DFT code, r²SCAN single point, 5 runs (7 atoms): from 6 s (294 k-points, light settings) to 9 s (294 k-points, spin-polarised, light settings) on 4 vCPUs (AMD EPYC), summing to 41 s.", "Our DFT code, r²SCAN relaxation (7 atoms, 384 k-points, 5 steps): 12 s on 4 vCPUs (AMD EPYC).", "Our DFT code, r²SCAN single point with band energies (7 atoms, 384 k-points, bands at 205 k-points): 15 s on 4 vCPUs (AMD EPYC).", "Our DFT code, r²SCAN single point with density of states (7 atoms, 216 k-points, 1,728-point k-mesh for the density of states): 14 s on 4 vCPUs (AMD EPYC).", "Our DFT code, r²SCAN+SOC single point with density of states (7 atoms, 216 k-points, 1,728-point k-mesh for the density of states): 16 s on 16 vCPUs (AMD EPYC).", "Together these used 9.7 vCPU-minutes."]}}